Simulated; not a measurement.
{"formula": "Tl3Sc2InTe6", "space_group": "C2/m", "property": "electric field gradients and quadrupole couplings", "method": {"name": "r²SCAN+rVV10", "program": "dft", "known_error": "In our tests on 74 crystals, 83 quadrupole couplings of various elements lay typically 10% from the measured ones, and within 25% four times in five, though small ones can be far off."}, "notes": ["The gradients are for atoms at rest. Vzz is the tensor's principal value of largest size. A coupling is the size of eQVzz/h, for the isotope's tabulated quadrupole moment Q (Stone, IAEA, INDC(NDS)-0833, 2021). A site's number counts its element's sites in the structure's order.", "Spin–orbit coupling is left out, which can move the gradients at and beside Tl, In and Te. In our tests it moved some heavy elements' by next to nothing, and Bi's in Bi₂Se₃ by over half.", "We haven't compared a gradient at Tl1 and Tl2 with measurement, so the known error doesn't cover it."], "values": {"sites": {"Tl1": {"Vzz_1e21_V_per_m2": -5.51, "asymmetry": 0.35}, "Tl2": {"Vzz_1e21_V_per_m2": -5.21, "asymmetry": 0.21}, "Sc": {"Vzz_1e21_V_per_m2": -0.1, "asymmetry": 0.1, "isotope": "45Sc", "quadrupole_coupling_size_MHz": 0.545, "highest_NQR_line_MHz": 0.117}, "In": {"Vzz_1e21_V_per_m2": -1.18, "asymmetry": 0.03, "Vzz_axis": "at 56° to its shortest bond (to Te)", "isotope": "115In", "quadrupole_coupling_size_MHz": 22.0, "highest_NQR_line_MHz": 3.67}, "Te1": {"Vzz_1e21_V_per_m2": 14.9, "asymmetry": 0.3}, "Te2": {"Vzz_1e21_V_per_m2": 14.9, "asymmetry": 0.27}}}, "structure": {"cell": {"a": 7.408, "b": 12.828, "c": 8.354, "beta": 107.15}, "sites": [["Tl", "2a", 0, 0, 0], ["Tl", "4g", 0, 0.3337, 0], ["Sc", "4h", 0, 0.1669, 0.5], ["In", "2d", 0, 0.5, 0.5], ["Te", "4i", 0.2309, 0, 0.7058], ["Te", "8j", 0.2374, 0.3313, 0.7061]], "relaxed_in": "r²SCAN+rVV10", "starting_structure": "a calculated one from the Alexandria database"}, "ground_state": {"method": "r²SCAN+rVV10", "program": "dft", "energy_above_hull_meV_per_atom": 44, "magnetic_order": "none"}, "notes_on_the_results": {"notes": ["By Löwdin's projections, In's p orbital along the axis of Vzz holds 0.59 electrons, and the two across it 0.58 each on average. These counts move charge from anions to cations, so they compare only between sites with like neighbours, and to about 0.03 electron. In our tests an imbalance of under 0.2 electron followed the gradient poorly.", "At Tl1, Tl2, Sc, Te1 and Te2, a coarser mesh of k-points may change the gradient by up to a quarter, or by 0.04 × 10²¹ V/m² where it is small."]}, "run_times": {"this_property": ["r²SCAN+rVV10 single point with electric field gradients, 2 runs (12 atoms): 24 s (240 k-points) and 29 s (567 k-points) on 16 vCPUs (Intel Xeon).", "r²SCAN+rVV10 single point (12 atoms, 240 k-points): 35 s on 16 vCPUs (Intel Xeon).", "Together these used 23 vCPU-minutes."]}}